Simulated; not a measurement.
{"formula": "K2Si2O5", "space_group": "Cc", "property": "orbital make-up of the electronic states", "method": {"name": "r²SCAN, with Löwdin's projections of the states", "program": "our DFT code", "known_error": "In our tests on 61 crystals, our DFT code and VASP agreed within 0.05 eV on a centre and 1 point on a share nine times in ten, but another choice of orbitals often changes a share by 10 to 60% of itself, and typically moves a centre by 0.1 eV, or by 0.3 for an early metal's d and 0.7 for a metal's p."}, "notes": ["Our DFT code projects the states on free atoms' orbitals, made orthogonal by Löwdin's method, and our own script averages over energy, so counts and shares are approximate.", "A shell's centre is the mean energy of the middle 80% of its filled states, over all its element's atoms, and its marks are the means around their 10% and 90% points. Its count includes its share of the bonds, so a formally empty shell has one too.", "What a shell has below the lowest energy that is counted, as in the 2s bands of N, O and F, is left out, so its count can be short.", "Energies are from the valence-band top, and states are counted down to −12 eV, or −17 for K 3p. A shell may have gaps between its marks, so its centre is a mean and needn't be a level. Weight in a distant band can pull a mark far out, and the centre too.", "The shares of the highest filled and the lowest empty state are means over any states that are degenerate with them. Those within 0.3 eV can differ, since a flatter band nearby can outweigh that state.", "The remaining notes are on the crystal's structure and ground state.", "The gap in r²SCAN is typically 20 to 30% too narrow, by our tests."], "caution": "Some of these results are doubtful; see the notes after them.", "structure": {"cell": {"a": 16.445, "b": 11.258, "c": 9.958, "beta": 116.19}, "sites": [["K", "4a", 0, 0.015, 0], ["K", "4a", 0.0221, 0.2366, 0.7626], ["K", "4a", 0.0611, 0.4768, 0.9441], ["K", "4a", 0.1587, 0.2236, 0.6012], ["K", "4a", 0.3106, 0.2318, -0.0035], ["K", "4a", 0.363, 0.2413, 0.4082], ["Si", "4a", 0.1046, 0.2713, 0.2158], ["Si", "4a", 0.2007, 0.0269, 0.3541], ["Si", "4a", 0.2205, 0.4839, 0.8026], ["Si", "4a", 0.3284, 0.0175, 0.7001], ["Si", "4a", 0.3416, 0.4823, 0.6433], ["Si", "4a", 0.446, 0.2525, 0.8028], ["O", "4a", 0.0404, 0.298, 0.3023], ["O", "4a", 0.047, 0.2432, 0.0455], ["O", "4a", 0.1199, 0.058, 0.7625], ["O", "4a", 0.1614, 0.3804, 0.8191], ["O", "4a", 0.1658, 0.3915, 0.2402], ["O", "4a", 0.1791, 0.1705, 0.3202], ["O", "4a", 0.2374, 0.015, 0.5372], ["O", "4a", 0.2557, 0.4411, 0.677], ["O", "4a", 0.2907, 0.0039, 0.828], ["O", "4a", 0.3086, 0.4815, 0.4605], ["O", "4a", 0.3647, 0.1558, 0.7126], ["O", "4a", 0.3818, 0.3959, 0.22], ["O", "4a", 0.4004, 0.0818, 0.2235], ["O", "4a", 0.4155, 0.3716, 0.6954], ["O", "4a", 0.4641, 0.2762, 0.9689]], "relaxed_in": "r²SCAN", "starting_structure": "a measured one from the Crystallography Open Database"}, "values": {"filled_shells": {"K 3p": {"electrons_per_atom": 6.0, "centre_eV": -11.27, "lower_mark_eV": -11.7, "upper_mark_eV": -10.4}, "Si 3p": {"electrons_per_atom": 1.0, "centre_eV": -4.48, "lower_mark_eV": -7.7, "upper_mark_eV": -1.0}, "O 2p": {"electrons_per_atom": 5.2, "centre_eV": -2.47, "lower_mark_eV": -6.7, "upper_mark_eV": -0.3}}, "shares_within_0.3_eV_of_the_valence_band_top_percent": {"O 2p": 95, "Si 3p": 2, "the rest": 3}, "shares_within_0.3_eV_of_the_conduction_band_bottom_percent": {"O 2p": 2, "Si 3p": 1, "the rest": 97}, "shares_of_the_highest_filled_state_percent": {"O 2p": 96, "Si 3p": 1, "the rest": 2}, "shares_of_the_lowest_empty_state_percent": {"the rest": 99}}, "ground_state": {"method": "r²SCAN", "program": "our DFT code", "energy_above_hull_meV_per_atom": 0, "magnetic_order": "none"}, "notes_on_the_results": {"notes": ["The highest energy at which K 3p holds most of the states is −10.33 eV, and the next band begins 1.00 eV above that.", "The rest of the states lies in shells that aren't named, such as most elements' outer s, or in no orbital, as between the atoms. At the conduction-band bottom it is so large that the named shells are a poor description. Most metals' empty p shells aren't projected on, so their neighbours' counts and shares take in part of that weight."]}, "run_times": {"this_property": ["Our DFT code, r²SCAN single point with density of states (54 atoms, 3×3×3 k-mesh, 7×7×7 k-mesh for the density of states): 8.3 min on 16 vCPUs (AMD EPYC)."]}}